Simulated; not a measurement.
{"defect": "Fe in place of Ga", "passivant": "H", "place": "3.2 Å into the GaN from interface 1, the Ga face, (0001), of GaN under SiO₂", "stack": "SiO₂ on the polar faces of GaN", "series": ["H beside an impurity on one Ga site of GaN (at Ga116) in a stack of SiO₂ on the polar faces of GaN, by the impurity"], "model": "The clean cell has 266 atoms and is 11.5 × 11.5 Å in the plane. It repeats 12 Å of GaN and 13 Å of amorphous SiO₂, with no vacuum. In the plane the GaN has r²SCAN's lattice constant (a = 3.184 Å). The film is one small, fully bonded network of about 2.3 g/cm³, which stands in for the glass. Interface 1 has 12 Ga–O bonds to the film. Interface 2 has seven N–Si and four N–Ga bonds to the film, with four Ga atoms in the film beside it. Both faces' bonding was chosen by counting electrons, to fill every bond and to offset the crystal's polarisation. The cell has one threefold Ga atom and three threefold O atoms. The cell is one of 48 networks that were annealed by switching bonds under a model of springs, with six H atoms on chosen sorts of site. The learned potential PET-MAD relaxed the lowest, and r²SCAN chose among eight for a low energy, a clean gap, a small field in the channel and a usual density. The cell was aged until 47 anneals and pushes with PET-MAD proposed nothing that r²SCAN put 0.01 eV lower. r²SCAN then relaxed its atoms and its period. A real interface has many local structures, and this is only one.", "method": "Plane-wave PAW DFT in our DFT code, with waves that fade out about a cutoff of 510 eV and end at 561, the one k-point (¼, ¼, ¼) and 0.01 eV of Gaussian smearing. The meta-GGA r²SCAN and the screened hybrid HSE06 each relaxed all the atoms, at a fixed lattice. The learned potential PET-MAD, which knows no charge, relaxed 52 starts of the bare defect and 146 with the passivant, and proposed their forms. Rough neutral single points, and then the relaxed states' orbitals, suggested which charges could be stable with the Fermi level between about -0.3 and 3.5 eV on HSE06's scale below. No charge past ±4 was tried, nor past ±2 in a cell that differs from the clean one only by an O atom or an added H. r²SCAN relaxed the likeliest forms, and any that were built by rule, with the charge +4, +3, +2, +1, 0, −1, −2, −3 or −4 when bare and +4, +3, +2, +1, 0, −1, −2, −3 or −4 with the passivant. In each charge that the bare defect or the passivated one held, it also relaxed any new form among the lowest two that another learned potential found from those forms and 32 or more distortions. For the bare and the passivated defect that search had two rounds, whose starts and forms are counted together, repeats included. The second had more and other distortions, and handed up to twice as many forms to r²SCAN. HSE06 relaxed the lowest of them, and further starts. Each charge's lowest state was then solved again with a free spin and a search for lower electronic states. A charge counts only if it stays at the defect, and its periodic images are removed by this study's own solution of Komsa and Pasquarello's model for layered dielectrics. The single points are only of the charges that HSE06 holds. So small a cell can't show a shallow level. A layer's band edges are calculated apart, in the same functional on a k-mesh, and lined up by the potential at its inner atoms. They are the bulk material's, and lack a thin layer's confinement, though a monolayer's are those of the lone sheet. A crystal's have r²SCAN's shift from spin–orbit coupling, which nothing else has, and a glass's lie in the tails of its bands. No energy has vibrations or temperature.", "known_errors": "Against 10 measured activation energies of H₂'s reaction with dangling bonds and of the H's loss, with zero-point terms, HSE06 was 0.35 eV off on average (16% of their size). That missed our marks, but beat predicting no change between like cases. The others' mean misses were: HISS 0.36 eV (17%), r²SCAN 0.39 eV (18%). At the Si and Ge of a channel, its barriers counted from H₂ in the gas were on average 0.33 eV too low (21%), and its energies to free an H atom 0.48 eV too high (18%). Some of the measured barriers count from H₂ dissolved in the oxide, which could move that first error by 0.1 eV (6%) either way. Those are all in Si, SiGe, SiC or SiO₂, and no other material's, passivant's or step's energy was checked. r²SCAN's anharmonic X–H stretches were on average 2.6% from 12 measured ones, some of them on free surfaces. That failed our check, as it did no better between like cases than predicting no change. Against 10 measured levels of dangling bonds at Si and SiC under SiO₂, HSE06 was 0.58 eV off on average (28% of the gap). That failed our check, as it did no better between like cases than predicting no change. On Si its +1/0 levels were on average 0.31 eV too low (28%), and its 0/−1 levels 0.13 eV too high (12%). On SiC those of a C adatom over a second-layer C, which may not be the measured centre, were 2.01 eV too high (62%). On the hollow site, which was tried afterwards, its +1/0 level was 0.43 eV too low (13%), and its 0/−1 level 0.92 eV too high (28%). Against 46 measured levels of main-group defects in bulk crystals, placed in the middle of such stacks' channels, HSE06 gave a value for 43, and was 0.13 eV off on average (7% of the gap). That missed our marks, but beat predicting no change between like cases. Against 24 measured levels of transition metals placed likewise, HSE06 was 0.18 eV off on average (13% of the gap). That passed our check. Against 9 measured levels in insulators, which are less surely assigned, HSE06 gave a value for 7, and was 0.54 eV off on average (8% of the insulator's calculated gap), mostly too low. That missed our marks, but beat predicting no change between like cases. Against 36 measured valence offsets at insulators, HSE06 was 0.73 eV off on average (36% of their size), mostly too low. That missed our marks, but beat predicting no change between like cases. HSE06's isotropic hyperfine couplings were a median of 22% from 9 measured ones. That missed our marks, but beat predicting no change between like cases. This stack's HSE06 barrier for holes from GaN into amorphous SiO₂, at its (0001) face, is 1.16 eV (53%) under the median of 4 laboratories' measurements, which span 1.4 eV. This stack's HSE06 barrier for holes from GaN into amorphous SiO₂, at its (000-1) face, is 1.60 eV (60%) under the median of 2 laboratories' measurements, which span 1.1 eV. This stack's HSE06 barrier for electrons from GaN into amorphous SiO₂, at its (0001) face, is 0.31 eV (11%) over one laboratory's measurement. This stack's HSE06 barrier for electrons from GaN into amorphous SiO₂, at its (000-1) face, is 1.10 eV (52%) over one laboratory's measurement. A 4×4 k-mesh moved r²SCAN's formation energies of seven defects by up to 0.03 eV (about 1%) in a stack on Si that is 12 Å wide, and a Si vacancy's by 0.18 eV (about 5%) in one of 11 Å. The search for forms had one round unless the method says two, and it can miss a lower one, above all in a glass. After one round, a harder search put some charge over 0.1 eV lower in r²SCAN in 18 of 70 random defects, by 0.55 eV on average (19% of those formation energies) and up to 1.3. After two, a third round did so in 8 of 50 others, by 0.47 eV on average (23% of those formation energies) and up to 1.0. A state with fewer than two unpaired electrons had our DFT code's light search for lower electronic states, and its standard one lowered none of 180 such states. In 139 defects, VASP's r²SCAN levels on the same structures differed by 0.02 eV on average (0.8% of the first layer's HSE06 gap). In 73 cases drawn at random, a wider search from another seed found a passivated form over 0.1 eV lower in r²SCAN for 21, by up to 3.44 eV (74% of its binding energy). In 69 cases, VASP's r²SCAN binding energy on the same structures differed by 0.03 eV on average (0.5%).", "notes": ["The lone interstitial: In HSE06's charge +1 it brings the new bonds N8–Ga53 and N68–H267. In HSE06's charge −1 it brings the new bonds Ga48–H267, Ga55–H267 and Ga58–H267.", "At a level outside the gap of GaN, one of the two charges would in time give its carrier to those bands. It stays at the defect here, since this thin cell's gap is wider or its own atoms hold it.", "With the passivant: In charge +1 it lies 1.7 Å into the GaN from interface 1, the Ga face, (0001), of GaN under SiO₂.", "With the passivant: In charge 0 it lies 1.5 Å into the GaN from interface 1, the Ga face, (0001), of GaN under SiO₂.", "With the passivant: In charge −1 it lies 1.4 Å into the GaN from interface 1, the Ga face, (0001), of GaN under SiO₂."], "conventions": "Edges, levels and orbitals count from each functional's own valence edge of GaN, where that layer comes nearest to the bare defect, though a lone interstitial inside that layer counts from the edge at its own place. A built-in field makes that edge vary with depth, which moves any energy that changes the charge. A binding energy is what it takes to remove the passivant, and a reaction energy is negative where passivation gives energy off. An energy at an edge or at mid-gap has the Fermi level there in GaN, and each defect in its lowest held charge. Atoms keep their numbers in the clean stack, added ones follow those, and z runs across the layers. Each near atom is at its periodic image nearest the defect, so a bond may cross the cell's edge. An IAO charge is an atom's charge in our DFT code's intrinsic atomic orbitals.", "band_edges_eV": {"HSE06": {"GaN": {"valence": 0.0, "conduction": 3.21}, "amorphous SiO₂": {"valence": -1.03, "conduction": 6.45}}, "HISS": {"GaN": {"valence": 0.0, "conduction": 4.06}, "amorphous SiO₂": {"valence": -1.32, "conduction": 7.22}}, "TASK": {"GaN": {"valence": 0.0, "conduction": 3.11}, "amorphous SiO₂": {"valence": -0.9, "conduction": 7.6}}, "r²SCAN": {"GaN": {"valence": 0.0, "conduction": 2.36}, "amorphous SiO₂": {"valence": -0.76, "conduction": 5.61}}, "G₀W₀ from HSE06, in the bulk crystal, on HSE06's scale, with no like correction to the defect's levels": {"known_error": "G₀W₀'s edges aren't shown to be better than the hybrids'. It has no vertex terms or vibrations, its gap of Si is 1.41 eV, or 26% over the 1.12 measured at room temperature, and a start from r²SCAN made seven crystals' gaps 6 to 15% narrower.", "GaN": {"valence": -0.8, "conduction": 3.11}}}, "binding_energy_eV": {"against a free H atom": {"with both in charge +1": {"HSE06": 3.69, "HISS": 4.15, "r²SCAN": 3.16}, "with both in charge 0": {"HSE06": 2.49, "HISS": 2.77, "r²SCAN": 2.33}, "with both in charge −1": {"HSE06": 1.62, "HISS": 1.47, "r²SCAN": 1.9}, "at the valence edge": {"HSE06": 3.58, "HISS": 3.99, "r²SCAN": 3.07}, "at mid-gap": {"HSE06": 2.49, "HISS": 2.77, "r²SCAN": 2.33}, "at the conduction edge": {"HSE06": 1.7, "HISS": 1.47, "r²SCAN": 2.1}}, "against interstitial H, as found at one place 4.8 Å into the GaN": {"at the valence edge, where HSE06 gives that the charge +1": {"HSE06": 0.63, "r²SCAN": 0.64}, "at mid-gap, where HSE06 gives that the charge +1": {"HSE06": 1.14, "r²SCAN": 1.08}, "at the conduction edge, where HSE06 gives that the charge −1": {"HSE06": 1.2, "r²SCAN": 1.75}}}, "reaction_energy_at_mid-gap_eV": {"exchanging atoms with H₂ molecules": {"HSE06": -0.22, "HISS": -0.5, "r²SCAN": 0.01}}, "effect on the gap of GaN": {"bare, it has a deep level in the gap; with the passivant, it has a deep level in the gap": ["HSE06", "HISS", "TASK", "r²SCAN"]}, "lowest_held_charges_as_the_Fermi_level_rises_through_that_gap": {"bare": {"HSE06": ["0", "−1"], "HISS": ["0", "−1"], "TASK": ["0", "−1"], "r²SCAN": ["0", "−1"]}, "passivated": {"HSE06": ["+1", "0"], "HISS": ["+1", "0", "−1"], "TASK": ["+1", "0", "−1"], "r²SCAN": ["+1", "0"]}}, "charge_transition_levels_eV": {"bare": {"+1/0": {"HSE06": -0.11, "HISS": -0.16, "TASK": -0.24, "r²SCAN": -0.09}, "0/−1": {"HSE06": 2.42, "HISS": 2.53, "TASK": 2.57, "r²SCAN": 2.14}}, "passivated": {"+1/0": {"HSE06": 1.1, "HISS": 1.22, "TASK": 1.18, "r²SCAN": 0.74}, "0/−1": {"HSE06": 3.29, "HISS": 3.82, "TASK": 2.85, "r²SCAN": 2.57}}}, "agreement_of_the_functionals": {"spread_of_the_binding_energy_at_mid-gap": "0.44 eV, or 18% of HSE06's binding energy", "all_give_the_reaction_with_the_elements_one_sign": false}, "bare_at_mid-gap_in_HSE06": [{"charge": "0", "net_spin_moment_mu_B": 5, "atoms": [{"atom": "Fe267", "bonds_angstrom": {"N98": 1.952, "N102": 1.952, "N99": 1.983, "N131": 2.034}, "bond_angles_degrees": [107.9, 108.0, 109.7, 109.7, 110.0, 111.5], "iao_charge": 1.65}], "new_bonds_angstrom": {"N98–Fe267": 1.95, "N99–Fe267": 1.98, "N102–Fe267": 1.95, "N131–Fe267": 2.03}, "largest_move_of_a_host_atom_angstrom": {"within 5 Å": 0.03, "beyond": 0.02}, "hirshfeld_spins": {"Fe267": 4.05}, "hyperfine_couplings_MHz": [{"atom": "Fe267", "isotope": "Fe-57", "isotropic": -19.8, "principal_values": [-20.0, -19.8, -19.7]}, {"atom": "Ga144", "isotope": "Ga-69", "isotropic": 8.8, "principal_values": [7.1, 8.8, 10.6]}, {"atom": "N99", "isotope": "N-14", "isotropic": 5.3, "principal_values": [4.3, 4.4, 7.3]}, {"atom": "N102", "isotope": "N-14", "isotropic": 4.9, "principal_values": [3.8, 4.0, 6.9]}], "localised_orbitals": [{"eV": 3.25, "spin": "down", "filling": 0.0, "share_on_the_near_atoms": 0.93, "largest_shares": {"Fe267": 0.71}}, {"eV": 3.44, "spin": "down", "filling": 0.0, "share_on_the_near_atoms": 0.96, "largest_shares": {"Fe267": 0.81}}, {"eV": 3.59, "spin": "down", "filling": 0.0, "share_on_the_near_atoms": 0.83, "largest_shares": {"Fe267": 0.59}}], "included_correction_for_periodic_images_eV": 0.0}], "passivated_in_HSE06": [{"charge": "+1", "net_spin_moment_mu_B": 5, "atoms": [{"atom": "Fe267", "bonds_angstrom": {"N98": 1.889, "N102": 1.891, "N99": 1.9}, "bond_angles_degrees": [119.4, 120.0, 120.5], "iao_charge": 1.6}, {"atom": "H268", "bonds_angstrom": {"N131": 1.031}, "iao_charge": 0.34}], "new_bonds_angstrom": {"N98–Fe267": 1.89, "N99–Fe267": 1.9, "N102–Fe267": 1.89, "N131–H268": 1.03}, "largest_move_of_a_host_atom_angstrom": {"within 5 Å": 0.77, "beyond": 0.09}, "hirshfeld_spins": {"Fe267": 4.0}, "hyperfine_couplings_MHz": [{"atom": "Ga110", "isotope": "Ga-69", "isotropic": 9.3, "principal_values": [7.6, 8.2, 12.1]}, {"atom": "N71", "isotope": "N-14", "isotropic": 4.2, "principal_values": [3.1, 3.2, 6.4]}, {"atom": "Fe267", "isotope": "Fe-57", "isotropic": -5.2, "principal_values": [-6.2, -4.8, -4.7]}, {"atom": "N102", "isotope": "N-14", "isotropic": 3.7, "principal_values": [2.7, 3.3, 5.1]}], "localised_orbitals": [{"eV": 2.16, "spin": "down", "filling": 0.0, "share_on_the_near_atoms": 0.89, "largest_shares": {"Fe267": 0.71}}, {"eV": 2.46, "spin": "down", "filling": 0.0, "share_on_the_near_atoms": 0.93, "largest_shares": {"Fe267": 0.77}}, {"eV": 2.47, "spin": "down", "filling": 0.0, "share_on_the_near_atoms": 0.93, "largest_shares": {"Fe267": 0.77}}], "included_correction_for_periodic_images_eV": 0.08}, {"charge": "0", "net_spin_moment_mu_B": 4, "atoms": [{"atom": "Fe267", "bonds_angstrom": {"N99": 1.937, "N102": 1.942, "N98": 1.944}, "bond_angles_degrees": [116.8, 117.4, 117.8], "iao_charge": 1.27}, {"atom": "H268", "bonds_angstrom": {"N131": 1.028}, "iao_charge": 0.34}], "new_bonds_angstrom": {"N98–Fe267": 1.94, "N99–Fe267": 1.94, "N102–Fe267": 1.94, "N131–H268": 1.03}, "largest_move_of_a_host_atom_angstrom": {"within 5 Å": 0.84, "beyond": 0.11}, "hirshfeld_spins": {"Fe267": 3.54}, "hyperfine_couplings_MHz": [{"atom": "Fe267", "isotope": "Fe-57", "isotropic": -23.8, "principal_values": [-33.7, -19.2, -18.4]}, {"atom": "Ga118", "isotope": "Ga-69", "isotropic": 15.9, "principal_values": [14.4, 15.2, 18.1]}, {"atom": "Ga113", "isotope": "Ga-69", "isotropic": 15.7, "principal_values": [14.2, 15.0, 17.9]}, {"atom": "N102", "isotope": "N-14", "isotropic": 2.2, "principal_values": [1.5, 1.8, 3.3]}], "localised_orbitals": [{"eV": 0.05, "spin": "up", "filling": 1.0, "share_on_the_near_atoms": 0.67, "largest_shares": {"Fe267": 0.21, "N98": 0.18, "N102": 0.15, "N99": 0.07}}, {"eV": 0.51, "spin": "down", "filling": 1.0, "share_on_the_near_atoms": 0.91, "largest_shares": {"Fe267": 0.76}}, {"eV": 4.55, "spin": "down", "filling": 0.0, "share_on_the_near_atoms": 0.35, "largest_shares": {"Fe267": 0.21, "Ga144": 0.05, "Ga136": 0.04}}, {"eV": 4.69, "spin": "down", "filling": 0.0, "share_on_the_near_atoms": 0.47, "largest_shares": {"Fe267": 0.34}}, {"eV": 4.79, "spin": "down", "filling": 0.0, "share_on_the_near_atoms": 0.61, "largest_shares": {"Fe267": 0.47}}], "included_correction_for_periodic_images_eV": 0.0, "near_atoms_angstrom": {"N131": [0.04, -0.02, 1.1], "Ga144": [-1.27, 1.21, 0.5], "Fe267": [0.02, -0.06, -2.13], "H268": [-0.02, 0.06, 2.13], "Ga147": [1.96, 0.52, 1.03], "Ga143": [-0.51, -1.96, 1.13], "N99": [-1.35, 1.27, -2.45], "N102": [1.86, 0.46, -2.44], "N98": [-0.44, -1.92, -2.44], "O229": [-0.64, -1.96, 2.97], "Ga110": [-2.18, -2.35, -1.77], "O241": [2.19, 0.89, 2.81], "O219": [-2.18, -0.08, 3.95], "Si204": [1.73, 2.28, 3.49], "Si197": [-1.5, -1.52, 4.26], "Ga84": [-1.31, 1.21, -4.42], "Ga87": [1.8, 0.43, -4.4], "Ga83": [-0.42, -1.87, -4.4], "N71": [0.02, -0.07, -5.07]}}, {"charge": "−1", "net_spin_moment_mu_B": 3, "atoms": [{"atom": "Fe267", "bonds_angstrom": {"N99": 1.902, "N102": 2.028, "N98": 2.046, "Ga144": 2.616}, "bond_angles_degrees": [73.7, 106.0, 117.1, 117.7, 119.2, 121.0], "iao_charge": 1.07}, {"atom": "H268", "bonds_angstrom": {"N131": 1.022}, "iao_charge": 0.32}], "new_bonds_angstrom": {"N98–Fe267": 2.05, "N99–Fe267": 1.9, "N102–Fe267": 2.03, "N131–H268": 1.02, "Ga144–Fe267": 2.62}, "largest_move_of_a_host_atom_angstrom": {"within 5 Å": 0.95, "beyond": 0.15}, "hirshfeld_spins": {"Fe267": 3.13}, "hyperfine_couplings_MHz": [{"atom": "Ga144", "isotope": "Ga-69", "isotropic": -288.3, "principal_values": [-330.3, -267.4, -267.1]}, {"atom": "Fe267", "isotope": "Fe-57", "isotropic": -29.0, "principal_values": [-41.9, -30.0, -15.1]}, {"atom": "N131", "isotope": "N-14", "isotropic": -12.2, "principal_values": [-13.6, -11.7, -11.4]}, {"atom": "H268", "isotope": "H-1", "isotropic": -9.9, "principal_values": [-10.9, -9.9, -9.0]}], "localised_orbitals": [{"eV": 0.77, "spin": "up", "filling": 1.0, "share_on_the_near_atoms": 0.73, "largest_shares": {"Fe267": 0.31, "N99": 0.17, "N102": 0.1, "N98": 0.09}}, {"eV": 0.97, "spin": "up", "filling": 1.0, "share_on_the_near_atoms": 0.8, "largest_shares": {"Fe267": 0.33, "N98": 0.19, "N102": 0.17, "N99": 0.06}}, {"eV": 1.85, "spin": "down", "filling": 1.0, "share_on_the_near_atoms": 0.93, "largest_shares": {"Fe267": 0.81}}, {"eV": 1.96, "spin": "down", "filling": 1.0, "share_on_the_near_atoms": 0.83, "largest_shares": {"Fe267": 0.41, "Ga144": 0.23, "N131": 0.07}}, {"eV": 5.72, "spin": "down", "filling": 0.0, "share_on_the_near_atoms": 0.41, "largest_shares": {"Fe267": 0.22}}, {"eV": 5.77, "spin": "down", "filling": 0.0, "share_on_the_near_atoms": 0.43, "largest_shares": {"Fe267": 0.28}}], "included_correction_for_periodic_images_eV": 0.07}], "hydrogen's_vibrations_in_r²SCAN": {"charge": "0", "stretches_with_only_that_bond's_atoms_moving_per_cm": [{"bond": "N131–H268", "length_angstrom": 1.03, "with_H": {"harmonic": 3316, "anharmonic_fundamental": 3163}, "with_D": {"harmonic": 2423, "anharmonic_fundamental": 2341}}], "harmonic_modes_of_its_H_with_all_other_atoms_held_per_cm": [985, 1005, 3216], "their_zero_point_energy_eV": {"H": 0.323, "D": 0.228}}, "higher_forms_with_the_passivant": {"charge +1": {"HSE06": [{"eV_higher": 0.23, "net_spin_moment_mu_B": 5, "new_bonds_angstrom": {"N71–Fe267": 2.3, "N98–Fe267": 1.9, "N99–Fe267": 1.9, "N102–Fe267": 1.9, "N131–H268": 1.02}}], "r²SCAN": [{"eV_higher": 0.08, "net_spin_moment_mu_B": 5, "new_bonds_angstrom": {"N98–Fe267": 1.9, "N99–Fe267": 1.91, "N102–Fe267": 1.9, "N131–H268": 1.04}}, {"eV_higher": 0.2, "net_spin_moment_mu_B": 5, "new_bonds_angstrom": {"N71–Fe267": 2.33, "N98–Fe267": 1.9, "N99–Fe267": 1.91, "N102–Fe267": 1.9, "N131–H268": 1.03}}, {"eV_higher": 0.33, "net_spin_moment_mu_B": 3, "new_bonds_angstrom": {"N98–Fe267": 1.84, "N99–Fe267": 1.86, "N102–Fe267": 1.84, "N131–H268": 1.03}}, {"eV_higher": 0.55, "net_spin_moment_mu_B": 5, "new_bonds_angstrom": {"Ga86–H268": 1.94, "N98–Fe267": 1.96, "N99–Fe267": 1.98, "N101–H268": 1.02, "N102–Fe267": 1.97, "N131–Fe267": 2.03}, "broken_bonds_angstrom": {"Ga86–N101": 2.84}}, {"eV_higher": 0.61, "net_spin_moment_mu_B": 5, "new_bonds_angstrom": {"N98–Fe267": 2.07, "N98–H268": 1.03, "N99–Fe267": 1.97, "N102–Fe267": 1.93, "N131–Fe267": 2.01}}, {"eV_higher": 0.65, "net_spin_moment_mu_B": 3, "new_bonds_angstrom": {"N98–Fe267": 1.83, "N99–Fe267": 1.86, "N102–Fe267": 1.83, "N131–H268": 1.04, "Fe267–H268": 2.02}}, {"eV_higher": 0.68, "net_spin_moment_mu_B": 5, "new_bonds_angstrom": {"N98–Fe267": 1.91, "N99–H268": 1.04, "N102–Fe267": 1.96, "N131–Fe267": 1.96, "Fe267–H268": 1.92}}, {"eV_higher": 0.74, "net_spin_moment_mu_B": 5, "new_bonds_angstrom": {"N98–Fe267": 1.95, "N99–H268": 1.04, "N102–Fe267": 1.91, "N131–Fe267": 1.96, "Fe267–H268": 1.9}}, {"eV_higher": 0.89, "net_spin_moment_mu_B": 5, "new_bonds_angstrom": {"N98–Fe267": 1.9, "N99–Fe267": 1.93, "N102–H268": 1.04, "N131–Fe267": 2.04, "Fe267–H268": 1.87}}, {"eV_higher": 1.02, "net_spin_moment_mu_B": 3, "new_bonds_angstrom": {"N98–H268": 1.02, "N99–Fe267": 1.87, "N102–Fe267": 1.83, "N131–Fe267": 1.89, "Fe267–H268": 1.9}}, {"eV_higher": 1.51, "net_spin_moment_mu_B": 1, "new_bonds_angstrom": {"N98–Fe267": 1.81, "N99–H268": 1.03, "N102–Fe267": 1.83, "N131–Fe267": 1.86, "Fe267–H268": 1.95}}, {"eV_higher": 1.56, "net_spin_moment_mu_B": 1, "new_bonds_angstrom": {"N98–Fe267": 1.81, "N99–H268": 1.02, "N102–Fe267": 1.83, "N131–Fe267": 1.85, "Fe267–H268": 1.91}}, {"eV_higher": 1.62, "net_spin_moment_mu_B": 1, "new_bonds_angstrom": {"N98–Fe267": 1.85, "N99–H268": 1.02, "N102–Fe267": 1.86, "N131–Fe267": 1.88, "Fe267–H268": 1.81}}, {"eV_higher": 1.69, "net_spin_moment_mu_B": 3, "new_bonds_angstrom": {"Ga86–H268": 1.94, "N98–Fe267": 1.94, "N99–Fe267": 1.95, "N101–H268": 1.02, "N102–Fe267": 1.94, "N131–Fe267": 2.09}, "broken_bonds_angstrom": {"Ga86–N101": 2.84}}, {"eV_higher": 1.77, "net_spin_moment_mu_B": 1, "new_bonds_angstrom": {"N98–H268": 1.03, "N99–Fe267": 1.87, "N102–Fe267": 1.86, "N131–Fe267": 1.89, "Fe267–H268": 1.78}}, {"eV_higher": 1.84, "net_spin_moment_mu_B": 1, "new_bonds_angstrom": {"N98–Fe267": 1.92, "N98–H268": 1.02, "N99–Fe267": 1.93, "N102–Fe267": 1.9, "N131–Fe267": 2.01}, "broken_bonds_angstrom": {"Ga83–N98": 2.94}}, {"eV_higher": 1.92, "net_spin_moment_mu_B": 1, "new_bonds_angstrom": {"N98–Fe267": 1.91, "N99–Fe267": 1.98, "N99–H268": 1.02, "N102–Fe267": 1.92, "N131–Fe267": 1.97}, "broken_bonds_angstrom": {"Ga84–N99": 2.82}}, {"eV_higher": 2.07, "net_spin_moment_mu_B": 1, "new_bonds_angstrom": {"N98–Fe267": 1.92, "N99–Fe267": 1.89, "N102–H268": 1.04, "N131–Fe267": 1.96, "Fe267–H268": 1.82}}]}, "charge 0": {"r²SCAN": [{"eV_higher": 0.36, "net_spin_moment_mu_B": 4, "new_bonds_angstrom": {"N98–Fe267": 1.92, "N99–Fe267": 1.93, "N102–Fe267": 1.92, "N131–H268": 1.05, "Fe267–H268": 1.98}}, {"eV_higher": 0.56, "net_spin_moment_mu_B": 4, "new_bonds_angstrom": {"N98–H268": 1.03, "N99–Fe267": 1.95, "N102–Fe267": 1.91, "N131–Fe267": 1.99, "Fe267–H268": 1.87}}, {"eV_higher": 0.62, "net_spin_moment_mu_B": 4, "new_bonds_angstrom": {"N98–Fe267": 1.92, "N99–Fe267": 1.95, "N102–H268": 1.03, "N131–Fe267": 2.0, "Fe267–H268": 1.86}}, {"eV_higher": 0.99, "net_spin_moment_mu_B": 2, "new_bonds_angstrom": {"N98–Fe267": 1.92, "N99–Fe267": 1.88, "N102–Fe267": 1.92, "N131–H268": 1.03, "Ga144–Fe267": 2.9}}, {"eV_higher": 1.35, "net_spin_moment_mu_B": 2, "new_bonds_angstrom": {"N98–Fe267": 1.92, "N99–H268": 1.03, "N102–Fe267": 1.94, "N131–Fe267": 1.93, "Fe267–H268": 1.91}}, {"eV_higher": 1.52, "net_spin_moment_mu_B": 4, "new_bonds_angstrom": {"N98–Fe267": 2.03, "N99–Fe267": 2.07, "N101–H268": 1.01, "N102–Fe267": 2.01, "Ga113–H268": 1.93, "N131–Fe267": 2.13}, "broken_bonds_angstrom": {"N101–Ga113": 2.85}}, {"eV_higher": 1.66, "net_spin_moment_mu_B": 4, "new_bonds_angstrom": {"Ga86–H268": 1.93, "N98–Fe267": 2.02, "N99–Fe267": 2.07, "N101–H268": 1.02, "N102–Fe267": 2.02, "N131–Fe267": 2.13}, "broken_bonds_angstrom": {"Ga86–N101": 2.78}}, {"eV_higher": 2.79, "net_spin_moment_mu_B": 0, "new_bonds_angstrom": {"N98–Fe267": 1.87, "N99–H268": 1.04, "N102–Fe267": 1.88, "N131–Fe267": 1.86, "Fe267–H268": 2.01}}, {"eV_higher": 2.87, "net_spin_moment_mu_B": 0, "new_bonds_angstrom": {"N98–Fe267": 1.89, "N99–Fe267": 2.09, "N102–Fe267": 1.89, "N131–Fe267": 1.93, "Fe267–H268": 1.46}}, {"eV_higher": 2.99, "net_spin_moment_mu_B": 0, "new_bonds_angstrom": {"N98–H268": 1.05, "N99–Fe267": 1.88, "N102–Fe267": 1.84, "N131–Fe267": 1.91, "Fe267–H268": 1.73}}, {"eV_higher": 3.11, "net_spin_moment_mu_B": 0, "new_bonds_angstrom": {"N98–Fe267": 1.84, "N99–Fe267": 1.88, "N102–H268": 1.05, "N131–Fe267": 1.91, "Fe267–H268": 1.71}}, {"eV_higher": 3.38, "net_spin_moment_mu_B": 0, "new_bonds_angstrom": {"N98–Fe267": 1.97, "N99–Fe267": 2.06, "N102–H268": 1.06, "N131–Fe267": 1.93, "Fe267–H268": 1.71}}]}, "charge −1": {"r²SCAN": [{"eV_higher": 0.66, "net_spin_moment_mu_B": 3, "new_bonds_angstrom": {"N98–Fe267": 2.05, "N99–H268": 1.03, "N102–Fe267": 2.07, "N131–Fe267": 1.93, "Fe267–H268": 1.92}}, {"eV_higher": 0.69, "net_spin_moment_mu_B": 3, "new_bonds_angstrom": {"N98–H268": 1.04, "N99–Fe267": 1.97, "N102–Fe267": 2.05, "N131–Fe267": 2.01, "Ga144–Fe267": 2.44, "Fe267–H268": 1.83}}, {"eV_higher": 0.76, "net_spin_moment_mu_B": 1, "new_bonds_angstrom": {"N98–Fe267": 2.01, "N99–Fe267": 1.86, "N102–Fe267": 2.02, "N131–H268": 1.02, "Ga144–Fe267": 2.51}}, {"eV_higher": 0.8, "net_spin_moment_mu_B": 3, "new_bonds_angstrom": {"N98–Fe267": 1.98, "N99–Fe267": 2.13, "N102–Fe267": 2.02, "N131–Fe267": 2.13, "Fe267–H268": 1.49}}, {"eV_higher": 1.19, "net_spin_moment_mu_B": 1, "new_bonds_angstrom": {"N98–Fe267": 1.98, "N99–Fe267": 2.12, "N102–Fe267": 1.98, "N131–Fe267": 2.11, "Fe267–H268": 1.48}}, {"eV_higher": 1.36, "net_spin_moment_mu_B": 1, "new_bonds_angstrom": {"N98–Fe267": 2.0, "N99–H268": 1.04, "N102–Fe267": 2.06, "N131–Fe267": 1.94, "Fe267–H268": 1.91}}, {"eV_higher": 1.4, "net_spin_moment_mu_B": 1, "new_bonds_angstrom": {"N98–Fe267": 1.94, "N99–H268": 1.05, "N102–Fe267": 2.05, "N131–Fe267": 2.0, "Fe267–H268": 1.86}}, {"eV_higher": 1.55, "net_spin_moment_mu_B": 1, "new_bonds_angstrom": {"N98–Fe267": 2.02, "N99–Fe267": 2.0, "N102–H268": 1.05, "N131–Fe267": 1.99, "Fe267–H268": 1.79}}]}}, "charges_tried_and_not_held_with_the_passivant": {"HSE06": {"+3": "the charge or a change of bonds went elsewhere in the stack", "+2": "an electron lay in the stack's own empty states, wholly or in part", "−2": "the charge or a change of bonds went elsewhere in the stack"}, "r²SCAN": {"+4": "a hole lay in the stack's own filled states, wholly or in part", "+3": "the charge or a change of bonds went elsewhere in the stack", "−3": "an electron lay in the stack's own empty states, wholly or in part"}}, "run_times": ["r²SCAN relaxation in our DFT code, 28 runs (266 to 267 atoms): 59 to 561 s each on 16 vCPUs (AMD EPYC, Intel Xeon).", "search of the defect's forms with the learned potential PET-MAD, 6 runs (266 to 267 atoms): 122 to 942 s each on 16 vCPUs (AMD EPYC, Intel Xeon).", "r²SCAN single point with a search for lower states in our DFT code, 4 runs (266 to 267 atoms): 203 to 272 s each on 16 vCPUs (AMD EPYC).", "r²SCAN rough single points on the proposed forms in our DFT code, 19 runs (266 to 267 atoms): 127 to 331 s each on 16 vCPUs (AMD EPYC, AMD EPYC 9755, Intel Xeon 6975P-C).", "r²SCAN relaxation in our DFT code, 190 runs (266 to 267 atoms): 12 to 58 s each on one H100.", "relaxations with a learned potential, and not DFT, 23 runs (266 to 267 atoms): 4 to 23 s each on one shared H100.", "r²SCAN single point with a search for lower states in our DFT code, 23 runs (266 to 267 atoms): 21 to 44 s each on one H100.", "HSE06 relaxation in our DFT code (266 atoms): 371 s on 16 vCPUs (AMD EPYC).", "HSE06 single point with a search for lower states in our DFT code, 3 runs (266 to 267 atoms): 37 to 42 s each on one H200.", "HSE06 relaxation in our DFT code, 14 runs (266 to 267 atoms): 17 to 99 s each on one H100.", "HSE06 single point with a search for lower states in our DFT code, 7 runs (266 to 267 atoms): 49 to 134 s each on one H100.", "HISS single point with a search for lower states in our DFT code, 6 runs (266 to 267 atoms): 110 to 217 s each on one H100.", "HISS single point with a search for lower states in our DFT code (266 atoms): 93 s on one H200.", "TASK single point with a search for lower states in our DFT code, 6 runs (266 to 267 atoms): 24 to 48 s each on one H100.", "TASK single point with a search for lower states in our DFT code (266 atoms): 142 s on 16 vCPUs (AMD EPYC).", "r²SCAN displacements of hydrogen in our DFT code (267 atoms): 2,172 s on 16 vCPUs (Intel Xeon Platinum 8488C).", "HSE06 relaxation in our DFT code, 4 runs (267 atoms): 19 to 29 s each on one H200."]}